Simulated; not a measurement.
{"formula": "BaMoF6", "space_group": "P-1", "property": "Raman spectrum", "method": {"name": "harmonic modes at Γ, from force constants by displacements in r²SCAN+U", "program": "The DFT code, with our own scripts for the modes and their symmetries", "known_error": "In our tests on 11 magnets with a gap, ten of them with a U, half of 62 measured Raman lines were met within 1.2%, and nine in ten within 3.8%."}, "notes": ["Only a few kinds of bond are examined in naming a mode's motion, so it may also stretch others.", "Scattering by magnons is left out.", "The remaining notes are on the crystal's structure and ground state.", "The gap in r²SCAN+U may be too narrow, but a U on Mo or W can also open a gap in a crystal that is really a metal.", "r²SCAN+U can choose the wrong magnetic order, or give one to a crystal that really has none.", "With a U, an order of the d orbitals can distort a crystal far more than it really does."], "caution": "The crystal's structure or ground state is in some doubt; see the notes after the results.", "values": {"lines_allowed_by_symmetry": 9, "strongest_line_cm-1": null, "strongest_line_percent_of_area": null, "strongest_line_efficiency_1e-9_per_cm_per_sr": null, "total_efficiency_1e-9_per_cm_per_sr": null, "lines": [{"frequency_cm-1": 98, "symmetry": "Ag", "kinetic_energy_and_motion": "F 100%; turns MoF₆ groups"}, {"frequency_cm-1": 134, "symmetry": "Ag", "kinetic_energy_and_motion": "F 100%; turns MoF₆ groups"}, {"frequency_cm-1": 158, "symmetry": "Ag", "kinetic_energy_and_motion": "F 100%; turns MoF₆ groups"}, {"frequency_cm-1": 217, "symmetry": "Ag", "kinetic_energy_and_motion": "F 100%; bends MoF₆ groups"}, {"frequency_cm-1": 227, "symmetry": "Ag", "kinetic_energy_and_motion": "F 100%; bends MoF₆ groups"}, {"frequency_cm-1": 275, "symmetry": "Ag", "kinetic_energy_and_motion": "F 100%; bends MoF₆ groups"}, {"frequency_cm-1": 493, "symmetry": "Ag", "kinetic_energy_and_motion": "F 100%; stretches Mo–F antisymmetrically"}, {"frequency_cm-1": 517, "symmetry": "Ag", "kinetic_energy_and_motion": "F 100%; stretches Mo–F antisymmetrically"}, {"frequency_cm-1": 609, "symmetry": "Ag", "kinetic_energy_and_motion": "F 100%; stretches Mo–F symmetrically"}], "optical_modes_by_where_symmetry_allows_them": {"Raman": "9Ag", "infrared": "12Au"}}, "structure": {"cell": {"a": 4.779, "b": 4.976, "c": 5.019, "alpha": 96.97, "beta": 97.14, "gamma": 97.62}, "sites": [["Ba", "1a", 0, 0, 0], ["Mo", "1h", 0.5, 0.5, 0.5], ["F", "2i", 0.1662, 0.5687, 0.2698], ["F", "2i", 0.2682, 0.1707, 0.5674], ["F", "2i", 0.4355, 0.7395, 0.8339]], "relaxed_in": "r²SCAN+U (U = 2.7 eV on Mo)", "starting_structure": "a calculated one, made by putting other elements into a structure from the Materials Project or the Crystallography Open Database and relaxing it with the learned potential PET-OMat"}, "ground_state": {"method": "r²SCAN+U", "program": "dft", "energy_above_hull_meV_per_atom": 0, "magnetic_order": "ferromagnetic", "kind_of_order_is_decided_in_this_method": false}, "notes_on_the_results": {"notes": ["The lines' areas aren't calculated. The DFT code gives a magnet's only in a GGA, and in PBEsol without a U this one has no gap, or almost none.", "A separate calculation of its harmonic spectrum, by frozen waves, found no imaginary mode at its own wavevectors.", "The remaining notes are on the crystal's structure and ground state.", "The crystal's relaxation began in space group R-3m with 8 atoms in the primitive cell, and didn't keep that symmetry.", "The magnetic order is undecided, since the lowest states are too close to rank with confidence.", "The gap depends on the order: in r²SCAN+U and on the same k-points, another state, with opposed spins and no net moment, has a gap that is 0.09 eV wider."]}, "run_times": {"this_property": ["r²SCAN+U finite-difference Γ-point phonons with their ground state (8 atoms, 144 k-points, spin-polarised): 1.8 min on 16 vCPUs (AMD EPYC).", "PBEsol single point (8 atoms, 90 k-points, spin-polarised): 19 s on 4 vCPUs (Intel Xeon).", "Together these used 30 vCPU-minutes."]}}